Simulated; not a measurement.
{"formula": "Sr2NiWO6", "space_group": "I4/m", "property": "electric field gradients and quadrupole couplings", "method": {"name": "r²SCAN+U (U = 2.4 eV on Ni and 3 eV on W)", "program": "our DFT code", "known_error": "In our tests on 74 crystals, none a known magnet or with a U, 83 quadrupole couplings lay typically 10% from the measured ones, but small ones can be far off, and in four salts with nearly degenerate d orbitals Fe's Mössbauer splittings were mostly 1.6 to 3 times too large."}, "notes": ["The gradients are for atoms at rest. Vzz is the tensor's principal value of largest size. A coupling is the size of eQVzz/h, for the isotope's tabulated quadrupole moment Q (Stone, IAEA, INDC(NDS)-0833, 2021). A site's number counts its element's sites in the structure's order.", "Spin–orbit coupling is left out, which can move the gradients at and beside W. In our tests it moved some heavy elements' by next to nothing, and Bi's in Bi₂Se₃ by over half.", "The gradient at Ni is less sure than the known error says. In our repeats of gradients over 0.3 × 10²¹ V/m² that passed our other checks, our DFT code's and VASP's sizes differed by over a quarter at 17 of 48 sites of Ni and 12 of 44 of Ir, against 4% of all others.", "We haven't compared a gradient at W with measurement, so the known error doesn't cover it.", "The gradients are those of the magnetic state, whose order, uneven filling of the orbitals or slight distortion can give a site a gradient or an asymmetry that the structure's symmetry forbids. Where it makes a site's atoms differ, the largest is given. An NQR line leaves out the hyperfine field of that order, which would split it.", "The remaining notes are on the crystal's structure and ground state.", "In our tests on oxides of divalent Mn or Ni, the gap in r²SCAN with a U was mostly too narrow, by up to 1.8 eV.", "r²SCAN+U can choose the wrong magnetic order, or give one to a crystal that really has none."], "values": {"sites": {"Sr": {"Vzz_1e21_V_per_m2": -3.71, "asymmetry": 0.0, "isotope": "87Sr", "quadrupole_coupling_size_MHz": 27.4, "highest_NQR_line_MHz": 4.56}, "Ni": {"Vzz_1e21_V_per_m2": 0.6, "asymmetry": 0.01, "isotope": "61Ni", "quadrupole_coupling_size_MHz": 2.34, "highest_NQR_line_MHz": 1.17}, "W": {"Vzz_1e21_V_per_m2": 2.41, "asymmetry": 0.08}, "O1": {"Vzz_1e21_V_per_m2": 2.95, "asymmetry": 0.0, "Vzz_axis": "along c (along its bonds to Ni and W)", "isotope": "17O", "quadrupole_coupling_size_MHz": 1.83, "highest_NQR_line_MHz": 0.548}, "O2": {"Vzz_1e21_V_per_m2": 3.1, "asymmetry": 0.12, "Vzz_axis": "at right angles to c (towards a neighbouring Ni)", "isotope": "17O", "quadrupole_coupling_size_MHz": 1.92, "highest_NQR_line_MHz": 0.574}}}, "structure": {"cell": {"a": 5.555, "c": 7.968}, "sites": [["Sr", "4d", 0, 0.5, 0.25], ["Ni", "2a", 0, 0, 0], ["W", "2b", 0, 0, 0.5], ["O", "4e", 0, 0, 0.2591], ["O", "8h", 0.222, 0.2962, 0]], "relaxed_in": "r²SCAN+U (U = 2.4 eV on Ni and 3 eV on W)", "starting_structure": "a measured one from the Crystallography Open Database"}, "ground_state": {"method": "r²SCAN+U", "program": "our DFT code", "energy_above_hull_meV_per_atom": 0, "magnetic_order": "antiferromagnetic"}, "notes_on_the_results": {"notes": ["By Löwdin's projections, O1's p orbital along the axis of Vzz holds 1.63 electrons, and the two across it 1.69 each on average; O2's p orbital along the axis of Vzz holds 1.63 electrons, and the two across it 1.69 each on average. These counts move charge from anions to cations, so they compare only between sites with like neighbours, and to about 0.03 electron. So small an imbalance says little about the gradient."]}, "run_times": {"this_property": ["Our DFT code, r²SCAN+U single point with electric field gradients (20 atoms, 256 k-points, spin-polarised): 2.1 min on 16 vCPUs (AMD EPYC).", "Our DFT code, r²SCAN+U single point (20 atoms, 256 k-points, spin-polarised): 2.5 min on 16 vCPUs (Intel Xeon).", "Together these used 74 vCPU-minutes."]}}